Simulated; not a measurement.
{"series": "addition to dangling bonds, as the site changes (reaction: C₂H₂(g) → C₂H₂*; crystal: Si; face: (001)-2×1 with rebonded SB steps; cover of the other sites: none)", "what_changes": "the site", "about": "These values are gathered from the members' own records, and the series may have further members that aren't given here. A pair of members is compared in the methods that have both. The methods disagree on it if two put it in opposite orders, each by more than any stated margin, and it's otherwise too close to tell if one is within that margin. Signs are counted likewise. A percentage is null where the mean size is within the margin. Agreement between methods doesn't show that they're right.", "quantities": [{"quantity": "the reaction energy, in eV", "methods_and_checks": ["Plane-wave PAW DFT on slabs in the DFT code, with no zero-point terms. A learned potential proposed the structures, r²SCAN+rVV10 converged them, and any other method is a single point on those. This sort of step missed our check against measurements. Against the measured activation energy of acetylene's sticking on Si(001), with zero-point terms added and the lowest of our mechanisms, r²SCAN+rVV10 was 0.50 eV too low (311% of its size). On the same structures the error was 0.48 eV (302%) in HSE06-D3(BJ), 0.41 eV (255%) in rev-vdW-DF2, 0.01 eV (6%) in RPBE. An apparent activation energy of sticking is only a rough measure of the saddle's energy from the gas. RPBE has no dispersion term, so can put a state that dispersion binds, as it does a large adsorbed molecule, far too high. The methods' agreement is therefore also counted without it."], "members": [{"member": "at the two atoms of the upper terrace's last dimer (bare Si and bare Si)", "note": "Its own record lists a doubt.", "r²SCAN+rVV10": -2.99, "HSE06-D3(BJ)": -3.07, "rev-vdW-DF2": -2.74, "RPBE": -2.38}, {"member": "at two neighbouring rebonded atoms at a step's foot (bare Si and bare Si)", "note": "Its own record lists a doubt.", "r²SCAN+rVV10": -3.31, "HSE06-D3(BJ)": -3.29, "rev-vdW-DF2": -2.98, "RPBE": -2.55}], "agreement": {"margin": 0.03, "all methods but RPBE": {"on_each_member's_sign": {"agree": 2, "disagree": 0}, "on_each_pair's_order": {"agree": 1, "disagree": 0}}, "all methods": {"on_each_member's_sign": {"agree": 2, "disagree": 0}, "on_each_pair's_order": {"agree": 1, "disagree": 0}}, "HSE06-D3(BJ) against r²SCAN+rVV10": {"on_each_member's_sign": {"agree": 2, "disagree": 0}, "on_each_pair's_order": {"agree": 1, "disagree": 0}, "mean_difference": -0.03, "mean_absolute_difference_as_percent_of_the_mean_size": 1.6, "mean_absolute_difference_in_changes_between_members_as_percent_of_their_mean_size": 31.2}, "rev-vdW-DF2 against r²SCAN+rVV10": {"on_each_member's_sign": {"agree": 2, "disagree": 0}, "on_each_pair's_order": {"agree": 1, "disagree": 0}, "mean_difference": 0.29, "mean_absolute_difference_as_percent_of_the_mean_size": 9.2, "mean_absolute_difference_in_changes_between_members_as_percent_of_their_mean_size": 25.0}, "RPBE against r²SCAN+rVV10": {"on_each_member's_sign": {"agree": 2, "disagree": 0}, "on_each_pair's_order": {"agree": 1, "disagree": 0}, "mean_difference": 0.685, "mean_absolute_difference_as_percent_of_the_mean_size": 21.7, "mean_absolute_difference_in_changes_between_members_as_percent_of_their_mean_size": 46.9}}}]}